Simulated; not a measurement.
{"formula": "Mn(SO2)2(AsF6)2", "space_group": "Fdd2", "property": "phonon spectrum", "method": {"name": "harmonic phonons by finite displacements in r²SCAN+U", "program": "The DFT code for the forces and phonopy 4.13 for the interpolation, with our own scripts for the force constants and sums", "known_error": "In our tests of r²SCAN on magnetic insulators, mostly with a U, the highest optical frequency at Γ, without any longitudinal shift, was typically 1% from the measured one and at worst 35% (17 crystals), and the entropy, which lacks the spins' part, up to 22% too low (4)."}, "notes": ["The force constants are from frozen waves at 5 distinct wavevectors, on a superlattice that is at least 17 Å across.", "The LO–TO splitting is from Born charges and ε∞ found by perturbation theory with PBEsol+U, on the crystal as relaxed in PBEsol+U, with a U of 3.9 eV on Mn, so the longitudinal modes and the highest frequency are less sure than the rest.", "The sums over the modes are given whether or not the crystal survives to each temperature, and leave out anharmonicity, thermal expansion and the spins' part.", "An instability between the calculated wavevectors could be missed, as could a weak one to a uniform strain.", "The Debye temperature is that of a Debye spectrum with the same mean frequency, and can lie far from the usual one, which rests on the sound waves.", "The dispersion's lines are in the reciprocal axes of the conventional cell, and run from Γ up to the wave that doubles the primitive cell. A point with * is interpolated, which is least sure for the lowest branches, and can make a real mode imaginary. At ζ = 0 the longitudinal modes have their shift for that direction. Only the lowest and the highest modes are listed, and … stands for the rest.", "Wavevectors q are in the reciprocal axes of the conventional cell. After ≡ comes the shortest equivalent one.", "The remaining notes are on the crystal's structure and ground state.", "In our tests on five chlorides and bromides, the gap in r²SCAN with a U was up to 1.5 eV too narrow. We have tested no fluoride, whose gap may be several eV too narrow.", "r²SCAN+U can choose the wrong magnetic order, or give one to a crystal that really has none."], "caution": "Some of these results are doubtful; see the notes after them.", "structure": {"cell": {"a": 15.06, "b": 18.086, "c": 9.063}, "sites": [["Mn", "8a", 0, 0, 0.0061], ["As", "16b", 0.0893, 0.1927, 0.946], ["S", "16b", 0.0943, 0.1536, 0.4628], ["O", "16b", 0.0649, 0.1054, 0.3477], ["O", "16b", 0.0871, 0.4571, 0.6728], ["F", "16b", 0.0033, 0.2031, 0.0699], ["F", "16b", 0.0168, 0.1834, 0.802], ["F", "16b", 0.0708, 0.4278, 0.0846], ["F", "16b", 0.0838, 0.0951, 0.9812], ["F", "16b", 0.0854, 0.4486, 0.3491], ["F", "16b", 0.0964, 0.2873, 0.9234]], "relaxed_in": "r²SCAN+U (U = 1.7 eV on Mn)", "starting_structure": "a measured one from the Crystallography Open Database"}, "values": {"has_imaginary_modes": null, "highest_frequency_cm-1": 1347, "optical_frequencies_at_gamma_cm-1": [24, 29, 31, 33, 37, 42, 44, 46, 49, 52, 52, 53, 58, 58, 62, 62, 64, 67, 67, 68, 70, 73, 74, 76, 82, 87, 93, 93, 94, 94, 96, 101, 101, 104, 111, 117, 120, 137, 138, 138, 155, 159, 162, 168, 177, 185, 185, 226, 228, 228, 228, 232, 233, 236, 236, 246, 250, 251, 251, 253, 262, 262, 269, 336, 341, 341, 344, 355, 356, 356, 357, 360, 360, 361, 361, 362, 368, 368, 374, 375, 376, 379, 388, 388, 397, 400, 400, 494, 504, 506, 518, 522, 522, 523, 546, 546, 550, 560, 572, 646, 648, 650, 652, 674, 675, 684, 689, 707, 709, 716, 719, 731, 735, 737, 739, 1141, 1143, 1150, 1152, 1323, 1325, 1326, 1347], "frequencies_at_zone_boundary_cm-1": {"q = (1/2, 1/2, 1/2)": [19, 21, 25, 26, 31, 32, 35, 38, 41, 45, 46, 48, 50, 51, 54, 57, 59, 60, 63, 64, 66, 67, 69, 70, 73, 75, 77, 80, 84, 86, 89, 96, 97, 100, 102, 106, 109, 111, 111, 116, 137, 141, 144, 154, 158, 166, 168, 173, 186, 192, 226, 227, 228, 229, 232, 234, 235, 237, 247, 248, 252, 254, 258, 262, 265, 268, 338, 340, 341, 343, 355, 356, 357, 357, 359, 360, 360, 361, 364, 370, 373, 374, 377, 378, 384, 386, 394, 398, 400, 405, 497, 504, 509, 515, 523, 524, 528, 537, 546, 550, 567, 574, 648, 650, 650, 654, 675, 680, 681, 687, 708, 715, 719, 722, 731, 736, 741, 751, 1142, 1144, 1152, 1154, 1324, 1325, 1333, 1343], "q = (0, 1, 0)": [22, 22, 28, 28, 32, 32, 38, 38, 41, 41, 46, 46, 51, 51, 57, 57, 59, 59, 61, 61, 64, 64, 71, 71, 75, 75, 80, 80, 84, 84, 89, 89, 99, 99, 106, 106, 107, 107, 115, 115, 142, 142, 146, 146, 158, 158, 174, 174, 197, 197, 225, 225, 230, 230, 233, 233, 236, 236, 246, 246, 254, 254, 259, 259, 266, 266, 338, 338, 343, 343, 355, 355, 357, 357, 360, 360, 360, 360, 369, 369, 374, 374, 376, 376, 385, 385, 396, 396, 401, 401, 499, 499, 516, 516, 523, 523, 530, 530, 550, 550, 570, 570, 646, 646, 657, 657, 678, 678, 696, 696, 708, 708, 717, 717, 734, 734, 738, 738, 1145, 1145, 1151, 1151, 1324, 1324, 1342, 1342], "q = (0, 0, 1) ≡ (1, 1, 0)": [22, 22, 29, 29, 33, 33, 36, 36, 38, 38, 43, 43, 53, 53, 57, 57, 59, 59, 66, 66, 69, 69, 72, 72, 73, 73, 77, 77, 83, 83, 97, 97, 98, 98, 101, 101, 110, 110, 110, 110, 138, 138, 152, 152, 165, 165, 166, 166, 189, 189, 225, 225, 228, 228, 233, 233, 236, 236, 249, 249, 254, 254, 260, 260, 269, 269, 340, 340, 341, 341, 356, 356, 357, 357, 360, 360, 360, 360, 370, 370, 375, 375, 375, 375, 381, 381, 398, 398, 400, 400, 504, 504, 510, 510, 521, 521, 526, 526, 552, 552, 571, 571, 648, 648, 652, 652, 679, 679, 683, 683, 712, 712, 722, 722, 736, 736, 743, 743, 1142, 1142, 1154, 1154, 1325, 1325, 1340, 1340], "q = (1, 0, 0)": [25, 25, 30, 30, 33, 33, 36, 36, 36, 36, 46, 46, 52, 52, 58, 58, 59, 59, 61, 61, 68, 68, 73, 73, 76, 76, 79, 79, 84, 84, 89, 89, 101, 101, 103, 103, 109, 109, 114, 114, 139, 139, 148, 148, 163, 163, 169, 169, 190, 190, 226, 226, 229, 229, 232, 232, 236, 236, 248, 248, 255, 255, 259, 259, 271, 271, 338, 338, 343, 343, 356, 356, 357, 357, 359, 359, 360, 360, 365, 365, 372, 372, 380, 380, 383, 383, 396, 396, 402, 402, 498, 498, 515, 515, 522, 522, 531, 531, 548, 548, 571, 571, 647, 647, 651, 651, 675, 675, 684, 684, 712, 712, 723, 723, 733, 733, 747, 747, 1143, 1143, 1154, 1154, 1324, 1324, 1340, 1340]}, "dispersion_cm-1": {"(ζ, 0, 0)": {"ζ = 0": [0, 0, 0, 24, 29, 31, 33, 37, 42, 44, 46, 49, 52, 52, 54, 58, 59, "…", 1152, 1323, 1326, 1335, 1347], "ζ = 1/2*": [16, 19, 24, 27, 28, 31, 33, 35, 42, 43, 45, 48, 48, 54, 56, "…", 1154, 1323, 1325, 1337, 1345], "ζ = 1": [25, 25, 30, 30, 33, 33, 36, 36, 36, 36, 46, 46, 52, 52, 58, 58, 59, 59, 61, 61, 68, 68, 73, 73, 76, 76, 79, 79, 84, 84, "…", 747, 747, 1143, 1143, 1154, 1154, 1324, 1324, 1341, 1341]}, "(0, ζ, 0)": {"ζ = 0": [0, 0, 0, 24, 29, 31, 33, 38, 42, 44, 46, 49, 52, 53, 53, 58, 58, "…", 1152, 1323, 1325, 1336, 1347], "ζ = 1/2*": [13, 16, 24, 25, 31, 32, 34, 39, 39, 42, 47, 49, 49, 52, 55, "…", 1152, 1323, 1325, 1338, 1346], "ζ = 1": [22, 22, 28, 28, 32, 32, 38, 38, 41, 41, 46, 46, 51, 51, 57, 57, 59, 59, 61, 61, 64, 64, 71, 71, 75, 75, 80, 80, 84, 84, "…", 738, 738, 1145, 1145, 1151, 1151, 1324, 1324, 1342, 1342]}, "(0, 0, ζ)": {"ζ = 0": [0, 0, 0, 24, 29, 31, 33, 37, 42, 44, 46, 49, 52, 53, 53, 58, 58, "…", 1155, 1323, 1325, 1326, 1347], "ζ = 1/2*": [21, 25, 26, 27, 30, 32, 35, 36, 42, 43, 46, 46, 48, 50, 52, "…", 1156, 1325, 1325, 1328, 1345], "ζ = 1": [23, 23, 29, 29, 33, 33, 36, 36, 39, 39, 43, 43, 53, 53, 57, 57, 59, 59, 66, 66, 69, 69, 72, 72, 73, 73, 77, 77, 83, 83, "…", 743, 743, 1142, 1142, 1154, 1154, 1325, 1325, 1340, 1340]}}, "density_of_states": {"bin_width_cm-1": 100, "percent_of_modes": [27, 13, 13, 18, 2, 9, 6, 6, 0, 0, 0, 3, 0, 3]}, "mean_frequency_cm-1": 353, "mean_frequency_by_element_cm-1": {"Mn": 183, "As": 345, "S": 392, "O": 419, "F": 339}, "debye_temperature_of_the_mean_frequency_K": 677, "widest_gap_cm-1": 388, "branch_groups": [{"branches": 40, "range_cm-1": [0, 122], "kinetic_energy_percent": {"F": 44, "O": 26, "S": 15, "As": 11}}, {"branches": 8, "range_cm-1": [136, 177], "kinetic_energy_percent": {"O": 48, "F": 17, "S": 16, "Mn": 15}}, {"branches": 2, "range_cm-1": [185, 204], "kinetic_energy_percent": {"Mn": 50, "F": 33}}, {"branches": 8, "range_cm-1": [225, 237], "kinetic_energy_percent": {"F": 94}}, {"branches": 8, "range_cm-1": [245, 283], "kinetic_energy_percent": {"F": 53, "Mn": 24, "O": 14}}, {"branches": 4, "range_cm-1": [336, 344], "kinetic_energy_percent": {"F": 98}}, {"branches": 20, "range_cm-1": [355, 406], "kinetic_energy_percent": {"F": 79, "As": 19}}, {"branches": 12, "range_cm-1": [494, 575], "kinetic_energy_percent": {"F": 66, "O": 25}}, {"branches": 4, "range_cm-1": [645, 658], "kinetic_energy_percent": {"F": 89, "As": 11}}, {"branches": 4, "range_cm-1": [674, 700], "kinetic_energy_percent": {"F": 82, "As": 18}}, {"branches": 4, "range_cm-1": [707, 723], "kinetic_energy_percent": {"F": 79, "As": 20}}, {"branches": 4, "range_cm-1": [731, 753], "kinetic_energy_percent": {"F": 69, "As": 31}}, {"branches": 4, "range_cm-1": [1141, 1156], "kinetic_energy_percent": {"O": 76, "S": 24}}, {"branches": 4, "range_cm-1": [1323, 1347], "kinetic_energy_percent": {"O": 60, "S": 40}}], "zero_point_energy_meV_per_atom": 65.6, "vibrational_free_energy_meV_per_atom": {"50 K": 65, "100 K": 60, "200 K": 44, "298 K": 20, "600 K": -89, "1000 K": -290}, "vibrational_entropy_J_per_K_mol_atoms": {"50 K": 5.0, "100 K": 10.8, "200 K": 20.0, "298 K": 27.0, "600 K": 41.8, "1000 K": 53.8}, "isochoric_heat_capacity_J_per_K_mol_atoms": {"50 K": 6.4, "100 K": 10.6, "200 K": 16.1, "298 K": 19.1, "600 K": 22.8, "1000 K": 24.1}, "isochoric_specific_heat_at_298_K_J_per_g_K": 0.716, "mean_on_site_force_constant_N_per_m": {"Mn": 136, "As": 829, "S": 715, "O": 366, "F": 184}, "rms_displacement_along_one_axis_at_298_K_Å": null, "rms_displacement_along_one_axis_at_0_K_Å": null, "rms_displacement_by_axis_at_298_K_Å": null}, "ground_state": {"method": "r²SCAN+U", "program": "dft", "energy_above_hull_meV_per_atom": 27, "magnetic_order": "antiferromagnetic"}, "notes_on_the_results": {"notes": ["The optical frequencies at Γ are without the shift of the longitudinal modes, which takes none above the highest.", "The zone's boundary is listed only where a wave doubles the cell. The softest mode there has 52% of its kinetic energy on F and 24% on As. F moves furthest.", "A mode at Γ or on the zone's boundary is too soft, beside the calculation's noise, to be sure of its frequency or that it's real, so the displacements are unsettled and may be far off, and the sums at 50 to 200 K are less sure than the rest.", "The forces are those of its calculated antiferromagnetic order at 0 K."]}, "run_times": {"this_property": ["r²SCAN+U single point, 287 runs (spin-polarised): from 27 s (42 atoms, 32 k-points) to 2.5 min (84 atoms, 16 k-points) on 16 vCPUs, summing to 5.9 h.", "PBEsol+U single point, 2 runs (42 atoms, spin-polarised): 23 s (16 k-points) and 70 s (4×4×4 k-mesh) on 16 vCPUs (AMD EPYC).", "PBEsol+U relaxation, 2 runs (42 atoms, 16 k-points, spin-polarised): 25 s (2 steps) and 65 s (10 steps) on 16 vCPUs (AMD EPYC).", "PBEsol+U single point with band energies, 2 runs (42 atoms, 4×4×4 k-mesh, spin-polarised): 57 s (bands at 5 k-points) and 2.4 min (bands at 68 k-points) on 16 vCPUs (AMD EPYC).", "PBEsol+U DFPT permittivity and Born charges with their ground state (42 atoms, 3×3×3 k-mesh, further k-points of its own for the field's response, spin-polarised): 2.7 min on 16 vCPUs (AMD EPYC).", "phonopy, phonon spectrum and thermal properties from given force constants (42 atoms): 15 s on 4 vCPUs (Intel Xeon).", "phonopy, phonon density of states from given force constants (42 atoms): 6 s on 4 vCPUs (Intel Xeon).", "phonopy, phonon dispersion from given force constants (42 atoms): 2 s on 4 vCPUs (Intel Xeon).", "Together these used 96 vCPU-hours."]}}